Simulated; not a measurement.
{"formula": "GaAl3P4", "space_group": "P-43m", "property": "point defect", "of": {"defect": "interstitial Al"}, "method": {"name": "r²SCAN supercell at one k-point, searched from several starting structures in PBEsol, corrected for its size, and set against HSE06's band edges, with the energies of the states that are stable or nearly so from a larger supercell of 96 atoms", "program": "VASP 6.6.1, with our DFT code for the band edges and the permittivity, and pydefect 0.10.1 for the correction", "known_error": "This sort of defect wasn't checked systematically, but donors' levels deeper than 0.1 eV were 0.4 eV from measured ones on average, and anion vacancies' 0.6 eV; formation energies were 0.5 eV off for Schottky and Frenkel pairs, nearly all in halides, and a like calculation of neutral oxygen vacancies was 0.8 eV off; those tests had no larger supercell."}, "notes": ["The remaining notes are on the crystal's structure and ground state.", "The gap in r²SCAN is typically 20 to 30% too narrow, by our tests."], "caution": "Some of these results are doubtful; see the notes after them.", "structure": {"cell": {"a": 5.474}, "sites": [["Ga", "1a", 0, 0, 0], ["Al", "3c", 0, 0.5, 0.5], ["P", "4e", 0.2502, 0.2502, 0.2502]], "relaxed_in": "r²SCAN", "starting_structure": "an ordered model of a disordered alloy, made by putting other elements into a structure from the Materials Project or the Crystallography Open Database and relaxing it with the learned potential PET-OMat"}, "values": {"host_band_gap_eV": 2.31, "stable_charges": [3, 1], "further_charges_may_be_stable": true, "transition_levels": [{"charges": "+3/+1", "above_valence_band_eV": 0.89, "below_conduction_band_eV": 1.43}], "formation_energy_with_fermi_level_at_valence_band_top_eV": {"+3": -0.14, "+2": 0.93, "+1": 1.63}, "formation_energy_with_fermi_level_in_mid_gap_eV": 2.79, "growth_for_these_energies": {"favours_the_defect": "most", "chemical_potentials_from_elements_at_0_K_eV": {"Al": -0.44}, "in_equilibrium_with": ["elemental Ga", "solid AlP from the Materials Project"]}, "opposite_growth": {"chemical_potentials_from_elements_at_0_K_eV": {"Al": -1.49}, "in_equilibrium_with": ["elemental P", "solid GaP from the Materials Project"], "adds_to_formation_energy_eV": 1.05}, "capture_of_a_carrier": {"charge_before": 3, "captures": "electron", "zero_phonon_line_eV": 1.25, "relaxation_energy_eV": 0.08, "mean_phonon_energy_meV": null, "huang_rhys_factor": null, "classical_barrier_to_nonradiative_capture_eV": null, "emission_peak_if_radiative_eV": 1.17, "emission_width_at_300_K_eV": 0.15}}, "ground_state": {"method": "r²SCAN", "program": "our DFT code", "energy_above_hull_meV_per_atom": 3, "magnetic_order": "none"}, "notes_on_the_results": {"notes": ["Charges from +3 to +1 were calculated, in a supercell of 48 atoms whose images lie 9.5 Å apart. There, at one mean-value k-point, away from Γ, VASP relaxed 20 defect structures with PBEsol, and then, with r²SCAN, the best at each charge that the defect held. A relaxation stops, often at its first step in the second functional, once it is predicted to gain under 4 meV more in the first or 8 meV in the second, and that gain is counted. One that runs out of steps may have up to 50 meV left. The size correction (after Kumagai and Oba) uses a static permittivity of 10.0.", "Aligned by the mean electrostatic potential, HSE06's valence-band top lies 0.30 eV below r²SCAN's, and its conduction-band bottom 0.07 eV above r²SCAN's, whose gap is 1.94 eV with the supercell's settings. Unless it is said below, a deep level stays put while those edges move, so its depth changes by that edge's shift.", "With r²SCAN, VASP also relaxed the states that are stable or nearly so in a larger supercell, of 96 atoms whose images lie 13.4 Å apart, and corrected them likewise. That changed their energies by −0.03 eV at +3, −0.08 eV at +2 and −0.12 eV at +1. The results include those changes, while the structures, the relaxation that follows a capture and any other state's energy are the first cell's. Counting from the valence-band top, the first cell alone gave (+3/+1) at 0.93 eV; (+1/0) shallow, about 0.16 eV from the conduction-band bottom by a hydrogen-like model. Not all of that is settled. A still larger cell might move the formation energy by up to as much again, either way.", "The level (+3/+1) takes more than one electron at once (negative U), and there the charge +2 lies 0.18 eV higher.", "At a charge of +3, it has 4 P at 2.35 Å. At a charge of +1, it has 4 P at 2.31 to 2.45 Å and 1 Ga at 2.55 Å, and one Ga atom has moved 2.4 Å away from it.", "These energies put the crystal 3 meV per atom above its competing phases of other formulas, which is within the functional's error, so it is taken as level with them, which narrows the chemical potentials' range or fixes them. From its element at 0 K, whatever else that would form, it costs 0.44 eV less.", "At a charge of +3 the defect can capture an electron from the conduction-band bottom, which frees 1.25 eV. The atoms then move, by 0.7 amu^½ Å in mass-weighted distance, and give 0.08 eV to phonons, so the emission peaks at 1.17 eV. They relax too little within the cell for the phonons' energy to be told from noise, but by a classical estimate the band is 0.15 eV wide at half its height at 300 K. As it came, that energy is 42 meV, for a Huang–Rhys factor of 1.9, which is only for information. The two states' parabolas cross 4.2 eV up, which is the classical barrier to capture without light. Any error in HSE06's gap passes into these energies. This capture is at the level (+3/+2), 1.07 eV above the valence-band top and 1.25 eV below the conduction-band bottom. That isn't among the levels above, since the state at a charge of +2 misses being stable by 0.18 eV where it comes nearest. In that state, with one unpaired electron and 71% of the atoms' spin on one Al and four Ga, it has 4 P at 2.38 Å and 6 Al at 2.86 Å. With so little relaxation the barrier can't be told from noise either. In our tests in GaN, this method's emission peaks were 0.15 to 0.9 eV too low.", "No run was made at a negative charge, since the search stops where PBEsol shows no level of the defect's own for more electrons, so such a state isn't ruled out. At charges of +3 and +1, five of the structures began with this Al exchanged with a nearby Ga. Low-lying results were relaxed at neighbouring charges too. The promising ones were relaxed with r²SCAN too, and were to count only where they lay over 0.05 eV below the best other structure. In VASP's runs with r²SCAN, in the first supercell, those led to a lower structure than the rest of the search did, by 0.80 eV at +1. At +1 this Al has taken the place of one Ga, and lies 0.20 Å from that site. So the defect is there really Al on Ga's site, with an interstitial Ga 2.55 Å away. At +1 that Ga has 4 Al at 2.55 Å and 6 P at 2.76 Å. No barrier between the forms was calculated, so a higher one may persist, with other levels. With a shallow or a trapped carrier, the defect keeps the form that it has at the charge which binds that carrier. Not every stable charge has that form, and a level between two forms holds only in equilibrium, since the atoms have to change places. Once this Al has the site of one Ga, and that atom lies about 4.3 Å away or more, the two are taken as separate defects, and aren't counted here. Those may together cost less.", "No charge more negative than +1 was calculated. The defect may rearrange again to take more carriers, so which of those are stable isn't known.", "These numbers aren't settled, and are only for information. With the Fermi level at the valence-band top, the formation energy came out at 3.78 eV at a charge of 0. Counted from the valence-band top, the runs put the level (+1/0) at 2.15 eV.", "With the Fermi level less than 0.05 eV above the valence-band top its energy is below zero, so it would form until it had pushed the Fermi level back.", "The size correction reaches 2.1 eV in the first supercell, so the energy at a charge of +3 is less sure. Each charge's spin was chosen in PBEsol, at a k-point that splits degenerate levels, so a higher one may be the true one. Only its likeliest places were calculated, so a lower one may have been missed. Only the nearest neighbours are listed, so longer bonds may be left out."]}, "run_times": {"this_property": ["Our DFT code, r²SCAN single point (8 atoms, 54 k-points): 3 s on 4 vCPUs (AMD EPYC 9R45).", "Our DFT code, HSE06 single point with band energies (8 atoms, 54 k-points, bands at 1 k-point): 11 s on 16 vCPUs (AMD EPYC).", "Our DFT code, r²SCAN single point with band energies (8 atoms, 108 k-points, bands at 4 k-points): 4 s on 4 vCPUs (AMD EPYC).", "Our DFT code, r²SCAN DFPT Γ-point phonons, permittivity and Born charges with their ground state (8 atoms, 5×5×5 k-mesh, 5×5×5 k-mesh for the density and further k-points of its own for the field's response): 39 s on 4 vCPUs (Intel Xeon 6975P-C).", "pydefect, finite-size charge corrections, 29 runs: 2 to 4 s each on 4 vCPUs, summing to 68 s.", "Its runs, timed or not, include those on the perfect crystal, and any on an element, but not those behind its hull of competing phases."]}}